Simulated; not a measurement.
{"material": "AlN with Y on 25% of the cation sites, with the dopants confined to every second basal plane, stress-free", "wanted": "its permittivity, stiffness and piezoelectric constants", "series": ["AlN with 12 Y on cation sites, in a cell of 48 formula units, stress-free: the dopants' arrangement changes", "AlN with 12 X on cation sites, in a cell of 48 formula units, with the dopants confined to every second basal plane, stress-free: the element X changes", "AlN with n Y on cation sites, in a cell of 48 formula units, with the dopants confined to every second basal plane, stress-free: the number n changes"], "method": "Plane-wave PAW DFT in our DFT code, at 0 K, in a neutral periodic cell of 48 formula units, Al36Y12N48, with a smooth cutoff centred at 570 eV (510 in HSE06). Structures were searched with the learned potential PET-MAD, and relaxed on the forces of r²SCAN+rVV10. The cell's a and c are relaxed, and it keeps its hexagonal shape. Values in r²SCAN, PBEsol, LDA and HSE06 are each relaxed again in that functional, on its own lattice. Gaps are between the last filled and the first empty level on four k-points that include Γ, after a search for lower electronic states. Optical permittivities and Born charges are by perturbation theory, on k-points that our DFT code refines. The ions' harmonic response, the stiffness and the Berry phases are by finite differences on the k-point (¼, ¼, ¼), and in HSE06 on those four points.", "definitions": "Permittivities are relative and at fixed strain, stiffnesses are at fixed field, and piezoelectric constants are the proper ones. All are those of one domain, with no part from moving walls, hopping defects or a change of phase. Axis 3 is c, from a cation to the anion that it bonds along c, and the tensors are averaged about it. d33f = e33/C33 and e31f = e31 − e33·C13/C33 are a clamped film's, kt² = e33²/(e33² + ε₀·ε33·C33), and the sound speed is the longitudinal one at open circuit. The effective polar frequency is that at which one vibration with all the Born charges' strength would give the ions' part of the permittivity. The shifts are means along axis 3, for a field or a strain along it, and linearity is tested only there. Coordinations are Hoppe's effective ones.", "known_errors": ["Mean errors of r²SCAN+rVV10 against measurements at room temperature, with marks that were set beforehand: undoped wurtzites' stiffness, 5% on 15 values (mark 10%); undoped wurtzites' piezoelectric constants, 17% on 6 values (mark 20%); undoped wurtzites' static permittivity, 8% on 5 values (mark 15%); AlScN's stiffness, 5% on 14 values (mark 10%) and 8% on 6 changes with doping (mark 50%); AlScN's piezoelectric constants e, 10% on 11 values (mark 20%) and 22% on 2 changes with doping (mark 50%); AlScN's piezoelectric constants d, 13% on 7 values (mark 30%); d33 in wurtzite alloys other than AlScN, 57% on 4 values (mark 30%), which misses; their gain in d33, 37% on 6 changes with doping (mark 50%); AlN alloys' coupling, 36% on 7 values (mark 30%) and 65% on 2 changes with doping (mark 50%), which misses; AlN alloys' sound speed, 6% on 5 values (mark 7%) and 20% on 3 changes with doping (mark 50%); AlN alloys' static permittivity, 19% on 8 values (mark 20%); wurtzites' optical permittivity, 12% on 11 values (mark 10%) and 37% on 5 changes with doping (mark 50%), which misses.", "For AlN and its alloys alone, the sizes were off by these amounts: static permittivity −35 to +15% (9 values); constants e −13 to +24% (14 values); constants d −22 to +28% (9 values); coupling −4 to +94% (7 values); stiffness −16 to +14% (19 values); optical permittivity −6 to −3% (3 values).", "Most alloys' measured values are films' or resonators', and laboratories differ by up to about half, so that error may not all be the method's. Strained films, GaN's piezoelectric constants and hosts other than AlN, GaN and ZnO weren't checked against measurements.", "Against denser k-meshes, in three alloys, the semilocal permittivities, stiffnesses and e33 moved by 0.2% at most, and the shears' e by under 2%.", "In 8 polar cells VASP, along our DFT code's patterns of shifts, differed on average by 12.6% in the ions' part of ε33, 1.2% in e33 and 0.3% in C33.", "In 12 nitride alloys, the standard deviation between two or three quasi-random arrangements was 0 to 8% in e33, 1 to 12% in d33f and 0 to 5% in ε33."], "phases": {"wurtzite": {"static_permittivity_33": {"r²SCAN+rVV10": 10.49, "r²SCAN": 10.54, "PBEsol": 11.27, "LDA": 11.01, "HSE06": 10.44}, "static_permittivity_11": {"r²SCAN+rVV10": 10.19, "r²SCAN": 10.22, "PBEsol": 10.74, "LDA": 10.53, "HSE06": 9.97}, "optical_permittivity_33": {"r²SCAN+rVV10": 4.94, "r²SCAN": 4.92, "PBEsol": 5.43, "LDA": 5.34, "HSE06": 4.75}, "optical_permittivity_11": {"r²SCAN+rVV10": 5.11, "r²SCAN": 5.08, "PBEsol": 5.6, "LDA": 5.54, "HSE06": 4.87}, "e33_C_per_m2": {"r²SCAN+rVV10": 1.44, "r²SCAN": 1.39, "PBEsol": 1.55, "LDA": 1.61, "HSE06": 1.47}, "e31_C_per_m2": {"r²SCAN+rVV10": -0.52, "r²SCAN": -0.5, "PBEsol": -0.54, "LDA": -0.56, "HSE06": -0.53}, "e15_C_per_m2": {"r²SCAN+rVV10": -0.51, "r²SCAN": -0.49, "PBEsol": -0.49, "LDA": -0.51, "HSE06": -0.48}, "d33_pm_per_V": {"r²SCAN+rVV10": 8.3, "r²SCAN": 7.9, "PBEsol": 10.1, "LDA": 10.1, "HSE06": 8.7}, "d31_pm_per_V": {"r²SCAN+rVV10": -3.7, "r²SCAN": -3.5, "PBEsol": -4.4, "LDA": -4.4, "HSE06": -3.8}, "d15_pm_per_V": {"r²SCAN+rVV10": -7.9, "r²SCAN": -7.5, "PBEsol": -7.8, "LDA": -8.0, "HSE06": -7.0}, "d33f_pm_per_V": {"r²SCAN+rVV10": 5.19, "r²SCAN": 5.02, "PBEsol": 6.12, "LDA": 6.05, "HSE06": 5.41}, "e31f_C_per_m2": {"r²SCAN+rVV10": -1.12, "r²SCAN": -1.07, "PBEsol": -1.24, "LDA": -1.3, "HSE06": -1.16}, "thickness_coupling_kt2_percent": {"r²SCAN+rVV10": 7.4, "r²SCAN": 6.9, "PBEsol": 8.7, "LDA": 9.1, "HSE06": 7.9}, "C33_GPa": {"r²SCAN+rVV10": 277, "r²SCAN": 276, "PBEsol": 254, "LDA": 266, "HSE06": 273}, "C11_GPa": {"r²SCAN+rVV10": 279, "r²SCAN": 278, "PBEsol": 265, "LDA": 278, "HSE06": 281}, "C12_GPa": {"r²SCAN+rVV10": 124, "r²SCAN": 121, "PBEsol": 121, "LDA": 127, "HSE06": 123}, "C13_GPa": {"r²SCAN+rVV10": 116, "r²SCAN": 114, "PBEsol": 115, "LDA": 121, "HSE06": 117}, "C44_GPa": {"r²SCAN+rVV10": 64, "r²SCAN": 65, "PBEsol": 63, "LDA": 64, "HSE06": 68}, "sound_speed_along_c_km_per_s": {"r²SCAN+rVV10": 8.78, "r²SCAN": 8.77, "PBEsol": 8.47, "LDA": 8.58, "HSE06": 8.73}, "gap_eV": {"r²SCAN+rVV10": 3.04, "r²SCAN": 3.07, "PBEsol": 2.51, "LDA": 2.66, "HSE06": 3.8}, "lattice_constants_A": {"r²SCAN+rVV10": [3.279, 5.19], "r²SCAN": [3.284, 5.199], "PBEsol": [3.285, 5.178], "LDA": [3.258, 5.138], "HSE06": [3.282, 5.178]}, "what_explains_them_in_r²SCAN+rVV10": {"c_over_a": 1.582, "mean_u": 0.3844, "least_and_most_buckling_of_a_column_A": [0.27, 0.76], "volume_per_cation_site_A3": 24.17, "density_g_per_cm3": 3.88, "by_element": {"Al": {"coordination": 3.9, "bond_A": 1.925, "bader_charge_e": 2.48, "born_charge_11_33_e": [2.61, 2.67], "shift_against_N_pm_per_MV_per_cm": 0.24, "shift_against_N_pm_per_percent_of_strain": 0.83}, "Y": {"coordination": 3.9, "bond_A": 2.176, "bader_charge_e": 1.94, "born_charge_11_33_e": [3.28, 3.11], "shift_against_N_pm_per_MV_per_cm": 0.33, "shift_against_N_pm_per_percent_of_strain": 1.69}, "N": {"coordination": 3.6, "bond_A": 1.955, "bader_charge_e": -2.34, "born_charge_11_33_e": [-2.78, -2.78]}}, "largest_shear_stress_that_the_held_shape_leaves_GPa": 1.0, "effective_polar_frequency_11_33_per_cm": [557, 535], "ions'_part_of_the_permittivity_33": {"linear": 5.55, "between fields of ±1 MV/cm": 5.54}, "with_the_ions_clamped": {"e33_C_per_m2": -0.53, "C33_GPa": 384}, "ions'_part_of_e33_C_per_m2": {"linear": 1.97, "between strains of ±0.5%": 1.97}}}}, "changes": {"from": "AlN with Y on 25% of the cation sites, stress-free", "the wurtzite phase's static permittivity along c": {"r²SCAN+rVV10": -2.0, "r²SCAN": -2.02, "PBEsol": -2.07, "LDA": -2.03, "HSE06": -2.05, "methods_agree_on_the_sign": "yes"}, "the wurtzite phase's e33, in C/m²": {"r²SCAN+rVV10": -0.48, "r²SCAN": -0.47, "PBEsol": -0.5, "LDA": -0.52, "HSE06": -0.47, "methods_agree_on_the_sign": "yes"}, "the wurtzite phase's d33 with its plane clamped, in pm/V": {"r²SCAN+rVV10": -2.11, "r²SCAN": -2.09, "PBEsol": -2.44, "LDA": -2.42, "HSE06": -2.08, "methods_agree_on_the_sign": "yes"}, "the wurtzite phase's thickness coupling kt², in %": {"r²SCAN+rVV10": -3.8, "r²SCAN": -3.8, "PBEsol": -4.3, "LDA": -4.4, "HSE06": -3.7, "methods_agree_on_the_sign": "yes"}, "the wurtzite phase's C33, in GPa": {"r²SCAN+rVV10": 14, "r²SCAN": 14, "PBEsol": 14, "LDA": 15, "HSE06": 13, "methods_agree_on_the_sign": "yes"}}, "r²SCAN+rVV10_structure_of_the_wurtzite_phase": {"cell_A": [[9.838, 0.0, 0.0], [0.0, 11.36, 0.0], [0.0, 0.0, 10.379]], "fractional_positions": {"Al": "0.9985 0.0112 0.9928; 0.1550 0.2469 0.9938; 0.9957 0.1663 0.2460; 0.1537 0.4114 0.2606; 0.9902 0.0087 0.4997; 0.1498 0.2518 0.4971; 0.9981 0.1672 0.7460; 0.1582 0.4097 0.7438; 0.9934 0.6608 0.2688; 0.1583 0.9256 0.2575; 0.9848 0.4910 0.5006; 0.9978 0.6631 0.7406; 0.1623 0.9249 0.7519; 0.3327 0.1823 0.2576; 0.5119 0.4133 0.2582; 0.5128 0.2553 0.4994; 0.3281 0.1753 0.7461; 0.5048 0.4201 0.7449; 0.3338 0.6648 0.2647; 0.5075 0.9216 0.2660; 0.3301 0.6648 0.7556; 0.5039 0.9199 0.7509; 0.8361 0.2481 0.9912; 0.6696 0.1667 0.2638; 0.8309 0.4127 0.2562; 0.6764 0.0038 0.5014; 0.8353 0.2492 0.4975; 0.6746 0.1669 0.7351; 0.8268 0.4098 0.7427; 0.6711 0.4920 0.9933; 0.6747 0.6603 0.2599; 0.8357 0.9160 0.2662; 0.6806 0.4921 0.4988; 0.8336 0.7435 0.5011; 0.6724 0.6574 0.7478; 0.8397 0.9191 0.7366", "Y": "0.9852 0.4891 0.9967; 0.1582 0.7592 0.0020; 0.1561 0.7565 0.4954; 0.3318 0.0132 0.0008; 0.5135 0.2536 0.9904; 0.3318 0.0211 0.4925; 0.3251 0.4858 0.9996; 0.5087 0.7420 0.9966; 0.3317 0.4776 0.4903; 0.5148 0.7485 0.5018; 0.6871 0.0065 0.0022; 0.8373 0.7528 0.9972", "N": "0.9942 0.0015 0.1845; 0.1621 0.2504 0.1854; 0.9919 0.1664 0.4333; 0.1305 0.4042 0.4389; 0.0011 0.0058 0.6828; 0.1608 0.2467 0.6810; 0.9960 0.1696 0.9369; 0.1509 0.3930 0.9208; 0.9952 0.4997 0.2123; 0.1626 0.7511 0.2273; 0.9799 0.6497 0.4489; 0.1418 0.9397 0.4323; 0.9933 0.4952 0.6891; 0.1665 0.7551 0.7129; 0.0001 0.6598 0.9171; 0.1493 0.9381 0.9302; 0.3345 0.0077 0.2264; 0.5057 0.2486 0.2084; 0.3312 0.2117 0.4381; 0.5348 0.4076 0.4365; 0.3343 0.0047 0.7124; 0.5018 0.2516 0.6887; 0.3162 0.1898 0.9253; 0.5168 0.4295 0.9237; 0.3322 0.4922 0.2266; 0.5048 0.7500 0.2232; 0.3343 0.6616 0.4414; 0.5200 0.9322 0.4437; 0.3288 0.4965 0.7107; 0.5028 0.7470 0.7203; 0.3267 0.6631 0.9353; 0.5097 0.9222 0.9298; 0.6730 0.0017 0.2193; 0.8309 0.2491 0.1861; 0.6729 0.1669 0.4485; 0.8316 0.4067 0.4399; 0.6705 0.0003 0.6873; 0.8379 0.2489 0.6810; 0.6922 0.1729 0.9129; 0.8095 0.3982 0.9253; 0.6702 0.4980 0.1853; 0.8355 0.7511 0.2158; 0.6913 0.6474 0.4385; 0.8358 0.9139 0.4508; 0.6686 0.4971 0.6819; 0.8318 0.7495 0.6877; 0.6811 0.6406 0.9254; 0.8600 0.9263 0.9149"}}, "run_times": ["one phase's search with PET-MAD, and its r²SCAN+rVV10 relaxations in our DFT code, 2 runs (96 atoms): 269 to 495 s each on 8 vCPUs (Intel Xeon).", "r²SCAN+rVV10 relaxations and responses to fields and strains, for 1 phase, in our DFT code (96 atoms): 580 s on 16 vCPUs (AMD EPYC).", "the phases relaxed again in r²SCAN, in our DFT code, with steps from PET-MAD (96 atoms): 53 s on 8 vCPUs (Intel Xeon).", "r²SCAN relaxations and responses to fields and strains, for 1 phase, in our DFT code (96 atoms): 448 s on 16 vCPUs (AMD EPYC).", "the phases relaxed again in PBEsol, in our DFT code, with steps from PET-MAD (96 atoms): 48 s on 8 vCPUs (Intel Xeon).", "PBEsol relaxations and responses to fields and strains, for 1 phase, in our DFT code (96 atoms): 534 s on 16 vCPUs (Intel Xeon).", "the phases relaxed again in LDA, in our DFT code, with steps from PET-MAD (96 atoms): 41 s on 8 vCPUs (Intel Xeon).", "LDA relaxations and responses to fields and strains, for 1 phase, in our DFT code (96 atoms): 456 s on 16 vCPUs (Intel Xeon).", "HSE06 relaxations and responses to fields and strains, for 1 phase, in our DFT code (96 atoms): 4,956 s on 16 vCPUs (AMD EPYC)."]}